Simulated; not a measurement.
{"formula": "MnIr2Pt", "space_group": "P4/mmm", "property": "Bader charges", "method": {"name": "r²SCAN, with Bader's analysis of the density", "program": "our DFT code", "known_error": "In our tests on over 100 crystals, our DFT code's and VASP's mean charges of an element differed by 0.01 e in the median, and by about 0.3 e at most, in perchlorates, where our DFT code's match a calculation with all the electrons."}, "notes": ["A Bader charge is not an oxidation state: in a salt it's usually smaller, and in an alloy it also counts how the atoms share the space.", "Our own script averages the atoms' charges, and gives any maximum of the density on a bond between two like atoms of a non-metal or metalloid to those atoms.", "Electrons between the atoms, as in an electride, count as an atom's unless the density has a maximum there.", "The values leave out spin–orbit coupling.", "The remaining notes are on the crystal's structure and ground state.", "r²SCAN can give a metal moments that are too large, or that the real one lacks, and can choose the wrong order."], "structure": {"cell": {"a": 3.857, "c": 3.833}, "sites": [["Mn", "1a", 0, 0, 0], ["Ir", "2e", 0, 0.5, 0.5], ["Pt", "1c", 0.5, 0.5, 0]], "relaxed_in": "r²SCAN", "starting_structure": "a calculated one from the Alexandria database"}, "values": {"mean_charges_e": {"Mn": 1.07, "Ir": -0.31, "Pt": -0.46}, "mean_basin_volumes_Å3": {"Mn": 9.1, "Ir": 16.0, "Pt": 16.0}}, "ground_state": {"method": "r²SCAN", "program": "our DFT code", "energy_above_hull_meV_per_atom": 97, "magnetic_order": "antiferromagnetic"}, "run_times": {"this_property": ["Our DFT code, r²SCAN single point with Bader charges (8 atoms, 800 k-points, spin-polarised): 29 s on 16 vCPUs (AMD EPYC)."]}}